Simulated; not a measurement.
{"formula": "C8H8N6NiS2", "space_group": "P2_1/c", "property": "relaxed structure and formation energy", "method": {"name": "r²SCAN+rVV10", "program": "dft", "known_error": "On molecular and organic crystals with hydrogen in our tests, none with a Hubbard U, it put 14 formation energies 0.1 eV per atom below their measured enthalpies, and made volumes 5% too small, on average. Its competing phases and elements may have used one too. Put on one zero, their energies agreed within 0.13 meV per atom in nine of ten, but about one magnetic run in fifty ended in another state."}, "notes": ["The hull is built from a list of measured and predicted phases of these elements, in the same method. Most of those were relaxed by a learned potential and then loosely by DFT, which in a few left the potential's cell as it was.", "In our tests the cohesive energies of 22 transition metals missed by 0.4 eV per atom on average, and a compound carries its elements' errors in proportion.", "The formation energy leaves out zero-point energy, which matters with so much hydrogen, and in our tests those of compounds rich in N–H bonds lay 0.06 to 0.19 eV per atom below their measured enthalpies.", "An organic compound can lie far above the hull and still keep, since its bonds change only over high barriers.", "The groups are judged by their atoms' distances, and leave out bonds to metals.", "A label such as C1 counts that element's sites, in the structure's order.", "The formation energy is relative to ferromagnetic fcc Ni, graphite, N₂ molecules, H₂ molecules and orthorhombic S₈.", "Our list of phases has no other structure of this formula, so none was compared.", "Without a U, the gap in r²SCAN+rVV10 of a compound with moments on an open d shell can be several times too narrow.", "r²SCAN+rVV10 can choose the wrong magnetic order, or give one to a crystal that really has none."], "caution": "Some of these results are doubtful; see the notes after them.", "values": {"formation_energy_eV_per_atom": -0.035, "energy_above_hull_meV_per_atom": 195, "cohesive_energy_eV_per_atom": 4.84, "band_gap_eV": 2.16, "gap_is_direct": false, "least_direct_gap_eV": 2.54, "density_g_per_cm3": 1.89, "volume_Å3_per_atom": 10.93, "magnetic_order": "ferromagnetic", "kind_of_order_is_decided_in_this_method": false, "net_moment_μB_per_formula_unit": 2.0, "covalent_groups_of_non_metals_per_formula_unit": {"CNS": 2, "C3H4N2": 2}, "dimensions_of_bonding": 1, "is_polar": false, "nearest_neighbours_Å": {"N–H": 1.02, "C–H": 1.08, "C–N": 1.17, "C–S": 1.63, "Ni–N": 2.01}, "neighbours": {"Ni": "4 N (2 at 2.01 and 2 at 2.07 Å) and 2 S at 2.57 Å [NiN₄S₂ octahedron]", "C1": "1 N at 1.17 Å and 1 S at 1.63 Å (N–C–S 176°)", "C2 and C4": "1 H at 1.08 Å, 1 C at 1.37 Å and 1 N at 1.37 to 1.38 Å (C–C–N 106 to 109°)", "C3": "1 H at 1.08 Å and 2 N at 1.33 and 1.34 Å (N–C–N 111°)", "N1": "1 C at 1.17 Å and 1 Ni at 2.01 Å (C–N–Ni 155°)", "N2": "2 C at 1.33 and 1.38 Å (106° apart) and 1 Ni at 2.07 Å", "N3": "1 H at 1.02 Å and 2 C at 1.34 and 1.37 Å (C–N–C 108°)", "H1, H3 and H4": "1 C at 1.08 Å", "H2": "1 N at 1.02 Å, facing 1 S at 2.35 Å (N–H···S 169°)", "S": "1 C at 1.63 Å and 1 Ni at 2.57 Å (C–S–Ni 99°)"}, "lowest_mixture_of_other_formulas": [{"formula": "C3H6N6", "space_group": "P2_1/c", "share_of_atoms": 0.533, "formation_energy_eV_per_atom": -0.23}, {"formula": "C", "share_of_atoms": 0.213}, {"formula": "(NH4)2S", "space_group": "Fm-3m", "share_of_atoms": 0.147, "formation_energy_eV_per_atom": -0.377, "structure_is_from": "OQMD"}, {"formula": "NiS2", "space_group": "Pa-3", "share_of_atoms": 0.06, "formation_energy_eV_per_atom": -0.46, "structure_is_from": "the Materials Project"}, {"formula": "Ni3S4", "space_group": "Fd-3m", "share_of_atoms": 0.047, "formation_energy_eV_per_atom": -0.506, "structure_is_from": "the Materials Project"}], "energy_above_that_mixture_meV_per_atom": 195}, "structure": {"cell": {"a": 7.588, "b": 5.501, "c": 13.771, "beta": 108.01}, "sites": [["Ni", "2a", 0, 0, 0], ["C", "4e", 0.0646, 0.0151, 0.4001], ["C", "4e", 0.3482, 0.7111, 0.1281], ["C", "4e", 0.4158, 0.0703, 0.0873], ["C", "4e", 0.4633, 0.2672, 0.8345], ["N", "4e", 0.0827, 0.2078, 0.4379], ["N", "4e", 0.2738, 0.5772, 0.579], ["N", "4e", 0.4241, 0.0384, 0.861], ["H", "4e", 0.2631, 0.5587, 0.1337], ["H", "4e", 0.2962, 0.5369, 0.3477], ["H", "4e", 0.3566, 0.1104, 0.2916], ["H", "4e", 0.4071, 0.251, 0.056], ["S", "4e", 0.026, 0.7467, 0.3469]], "relaxed_in": "r²SCAN+rVV10", "before_relaxation": {"source": "a measured one from the Crystallography Open Database", "space_group": "P2_1/c", "cell": {"a": 7.72, "b": 5.557, "c": 14.253, "beta": 109.38}, "sites": [["Ni", "2a", 0, 0, 0], ["C", "4e", 0.0567, 0.017, 0.4003], ["C", "4e", 0.3556, 0.7364, 0.1287], ["C", "4e", 0.4119, 0.0837, 0.0841], ["C", "4e", 0.4601, 0.2358, 0.8347], ["N", "4e", 0.0704, 0.2054, 0.4355], ["N", "4e", 0.2754, 0.5627, 0.5779], ["N", "4e", 0.428, 0.0147, 0.8633], ["H", "4e", 0.294, 0.624, 0.137], ["H", "4e", 0.334, 0.546, 0.351], ["H", "4e", 0.36, 0.162, 0.294], ["H", "4e", 0.403, 0.237, 0.059], ["S", "4e", 0.0254, 0.747, 0.3503]]}}, "measured": ["The calculation began from the structure of COD 4317770 (Inorganic Chemistry, 2002, doi:10.1021/ic010792d)."], "notes_on_the_results": {"notes": ["DFT reaches this structure both by itself and after a learned potential has taken the relaxation's first steps. No distortion of lower symmetry was looked for, except any that an order of spins or orbitals brings, so the crystal may be unstable against one.", "Its volume ends 5% smaller than in the measured structure from which it began. The calculation leaves out thermal and zero-point expansion.", "The strongest bonds, judged by their lengths, form chains, and the shortest contact between those is H–S at 2.35 Å. Between atoms other than H it is C–N at 3.14 Å.", "The magnetic order is undecided, since the lowest states are too close to rank with confidence.", "The band gap runs from the top of the valence bands at the zone-boundary point k = (0, 0.5, 0.5) in the majority spin to the bottom of the conduction bands at the zone-boundary point k = (0, 0.5, 0.5) in the other. The least direct gap within one spin lies at the zone-boundary point k = (0, 0.5, 0.5). Here k is in the reciprocal axes of the conventional cell."]}, "run_times": {"relaxation_and_ground_state": ["The learned potential PET-OMat, first guess at the structure, which DFT may not use (50 atoms): 43 s on 4 vCPUs (AMD EPYC).", "r²SCAN+rVV10 single point, 15 runs: from 7 s (50 atoms, 12 k-points, light settings) to 22 s (100 atoms, 12 k-points, spin-polarised, light settings) on 16 vCPUs (AMD EPYC), summing to 3.5 min.", "r²SCAN+rVV10 relaxation, 6 runs (spin-polarised): from 16 s (50 atoms, 18 k-points, 2 steps) to 61 s (50 atoms, 18 k-points, 15 steps) on 16 vCPUs (AMD EPYC), summing to 4.0 min.", "r²SCAN+rVV10 single point with band energies, 3 runs (50 atoms, 96 k-points, spin-polarised): from 37 s (bands at 8 k-points) to 48 s (bands at 56 k-points) on 16 vCPUs (AMD EPYC), summing to 2.1 min.", "Together these used 2.6 vCPU-hours."]}}